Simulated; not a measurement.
{"material": "amorphous SiO₂/largely crystalline HfO₂ with an oxide layer of 75% In and 25% Ho", "family": "dipole layers between amorphous silica and largely crystalline hafnia", "design": {"dopant": "Ho", "codopant": "In", "share": 75}, "added_cations_1e14_per_cm2": {"Ho": 1.81, "In": 5.44}, "method": "Learned potentials made this structure. NEP89 quenched the two films, and PET-MAD relaxed them, and then, with every mass set to 25 u, melted the middle of the stack at 5000 K, held it at 3200 K for 4.5 ps, cooled it to 1400 K in 9 ps and then to 100 K, and relaxed it. r²SCAN in our DFT code at 500 eV (PAW, Γ point, dipole correction) then relaxed it for up to 12 steps, towards 0.12 eV/Å. Atoms tagged 0 stayed where the potentials put them, and those tagged 2 moved as one body. The undoped stacks' and crystalline oxides' values were calculated beforehand in our DFT code, with the same PAW files. A threshold shift is the vacuum step of a blank, which is the same stack with a layer of HfO₂, less this stack's. The learned potential is poor for open 4f shells, so it melted Y in place of Ho, and only the DFT relaxation tells the two apart. There Ho is trivalent, with its 4f electrons held in the core, so their levels are left out of the gap.", "check_against_measurements": "This method missed its check: for six elements, differences between mean shifts were 0.32 V off, where 0.25 was allowed and predicting no change gives 0.44. That supports a large change's direction, and not its size. The other quantities are unchecked. No measured shift was compared for Ho. No measured shift was compared for In.", "limits": "There is no silicon channel, gate metal or fixed charge, and the layer was put at the interface by hand. The potentials have no explicit long-range electrostatics. PET-MAD's energies favour large dipoles more than r²SCAN's do, so it probably exaggerates differences between layers. The slab's free faces can set its gap. The melt's height is fixed by an assumed volume for each oxide, which the added thickness mostly repeats.", "note": "This is one small glass. Its step scatters from glass to glass by 0.6 to 1.2 V, depending on the layer, so only the mean of many is a prediction. A state's shares are as our DFT code divides it among the atoms, and another division would give other shares.", "caution": "Some of these results are doubtful; see the notes after them.", "zero_of_the_shifts": "The blank only adds HfO₂ to HfO₂, which should shift nothing, yet its vacuum step lies 0.26 ± 0.05 V from that of the stack with no layer, for an unknown cause. So the zero of these shifts is unsure by about that much, and those from the blank were mostly more negative than the measured ones. This layer's mean shift is negative from the blank and positive from the stack with no layer, so the calculation doesn't show which way it moves a threshold.", "threshold_shift_of_all_cells_V": {"mean": -0.193, "standard_error": 0.067, "cells": 126, "mean_from_the_stack_with_no_layer": 0.059}, "r2SCAN": {"vacuum_step_hafnia_less_silica_eV": -1.23, "slab_gap_eV": 3.099, "highest_filled_state_shares": {"Si": 0.01, "O": 0.94, "Hf": 0.01, "In": 0.03, "Ho": 0.01}, "lowest_empty_state_shares": {"Si": 0.05, "O": 0.55, "Hf": 0.02, "In": 0.37, "Ho": 0.01}, "threshold_shift_V": -0.397, "largest_force_left_eV_per_angstrom": 0.59, "dopants": {"Ho": {"effective_coordination_number": 5.89, "oxygen_bond_angstrom": 2.289, "share_of_its_oxygens_on_Si": 0.55, "share_of_its_oxygens_on_Hf": 0.45}, "In": {"effective_coordination_number": 4.92, "oxygen_bond_angstrom": 2.141, "share_of_its_oxygens_on_Si": 0.62, "share_of_its_oxygens_on_Hf": 0.46}}, "Si_O_Si_bridges": 39, "oxygens_on_one_Si": 18, "O_O_bonds": 0}, "structure_from_the_learned_potentials": {"cell_angstrom": [10.5, 10.5, 29.0], "elements": "Si Si O O Si O O Si O Si Si Si O O O O Si Si O O O O Si O O O O O Si O Si O O O O O Si O Si O Si O O O O O O O O O Si O Si Si Si Si O Si O O O O O Si Si O O O O O O Si O O O O O O Hf O O O O O Hf O O Hf O Hf O O Hf O O O Hf Hf O Hf Hf O O Hf O O O O Hf Hf O Hf Hf Hf O O O O Hf O O O O O O O Hf O Hf Hf O O Hf O O O O Hf Hf Hf O Hf O O O O O O In O In O O Ho In In O O O In Ho In O O", "tags": "10011110111001011101001010100101101010011100011111101000111000010011101011221221211222222111112112122221121222212121111222111111212221212121112211111111111111111111", "positions_angstrom": [[8.006, 2.464, 11.6], [10.06, 7.42, 6.35], [2.42, 7.739, 7.488], [3.485, 8.086, 9.856], [4.175, 7.631, 16.298], [0.73, 3.35, 9.548], [7.098, 6.011, 10.406], [6.4, 3.985, 6.896], [5.892, 9.951, 10.703], [2.939, 1.771, 12.151], [3.686, 2.025, 16.299], [7.18, 6.887, 6.043], [9.618, 8.591, 7.401], [4.482, 1.394, 12.332], [2.889, 2.609, 8.412], [0.763, 9.718, 10.255], [10.291, 4.018, 10.617], [7.651, 4.676, 9.656], [6.654, 5.325, 5.953], [0.4, 7.516, 11.777], [2.307, 5.9, 5.692], [6.117, 7.909, 5.313], [7.296, 6.216, 12.046], [0.992, 3.598, 6.886], [4.352, 4.316, 9.941], [8.722, 7.001, 5.484], [8.519, 5.8, 13.0], [6.251, 1.048, 8.46], [8.091, 9.01, 7.766], [1.992, 1.402, 13.455], [3.432, 8.661, 8.338], [2.355, 1.18, 10.698], [10.08, 5.894, 17.577], [0.709, 1.144, 8.334], [7.152, 3.517, 10.694], [4.889, 4.062, 7.466], [1.161, 6.202, 12.335], [2.571, 5.163, 8.167], [4.986, 8.916, 5.938], [2.404, 9.061, 12.176], [1.689, 0.309, 9.428], [0.093, 9.818, 13.036], [0.806, 8.001, 5.446], [0.138, 6.085, 7.11], [6.625, 2.439, 6.315], [7.503, 2.323, 13.112], [7.856, 1.101, 10.735], [0.748, 4.933, 11.487], [9.568, 2.925, 11.574], [9.243, 4.879, 9.78], [3.351, 7.968, 11.447], [2.778, 10.134, 8.331], [0.762, 9.123, 11.787], [1.266, 2.675, 8.221], [3.678, 4.028, 8.532], [6.469, 0.862, 6.835], [2.79, 6.469, 11.894], [6.1, 8.991, 11.973], [2.536, 0.875, 16.381], [7.447, 4.266, 8.095], [7.717, 10.283, 6.779], [4.834, 8.659, 7.544], [3.55, 8.438, 5.251], [6.943, 0.246, 9.735], [1.484, 5.181, 6.941], [7.299, 7.582, 7.529], [2.858, 3.457, 12.407], [7.908, 9.541, 9.251], [6.225, 9.698, 13.435], [5.354, 0.035, 5.91], [4.791, 8.057, 12.094], [2.321, 7.546, 5.873], [4.883, 4.448, 19.166], [4.589, 6.775, 17.664], [3.63, 4.387, 23.698], [6.075, 7.881, 23.746], [7.814, 0.828, 20.137], [6.394, 6.129, 21.933], [7.511, 0.881, 22.213], [2.441, 4.446, 20.059], [3.674, 6.126, 21.737], [7.669, 4.231, 16.273], [10.201, 3.693, 15.059], [8.928, 9.629, 21.736], [7.512, 4.38, 22.219], [8.882, 7.881, 23.694], [3.628, 0.882, 23.688], [2.263, 7.878, 22.215], [6.07, 0.876, 23.738], [6.642, 4.328, 18.134], [4.516, 2.245, 17.752], [1.062, 5.768, 13.883], [8.928, 2.475, 19.616], [10.158, 4.462, 19.862], [8.876, 0.883, 23.69], [5.172, 10.005, 18.652], [0.985, 7.929, 17.67], [10.176, 6.129, 23.322], [5.5, 8.677, 16.42], [2.263, 4.38, 22.22], [4.928, 9.627, 23.317], [6.393, 2.631, 21.931], [1.148, 9.63, 21.935], [0.912, 4.474, 18.395], [3.114, 3.371, 15.625], [6.074, 4.376, 23.749], [10.308, 0.946, 19.598], [8.922, 2.634, 21.737], [4.925, 6.128, 23.325], [2.26, 0.881, 22.218], [3.673, 2.637, 21.739], [3.642, 6.221, 19.516], [7.515, 7.879, 22.219], [6.233, 8.083, 18.441], [1.144, 6.128, 21.928], [10.205, 7.8, 19.437], [8.121, 7.769, 15.297], [7.724, 7.967, 20.058], [3.551, 2.781, 19.529], [8.88, 4.387, 23.695], [3.676, 9.627, 21.733], [1.143, 2.63, 21.928], [1.995, 9.663, 18.366], [7.658, 9.547, 17.944], [2.902, 0.933, 20.107], [4.997, 1.333, 15.562], [0.925, 0.862, 17.809], [1.964, 2.693, 18.288], [10.175, 9.628, 23.324], [8.984, 6.218, 19.492], [0.825, 7.877, 23.745], [0.819, 0.881, 23.747], [4.925, 2.629, 23.324], [4.945, 7.8, 19.925], [0.823, 4.377, 23.745], [7.663, 4.285, 19.897], [3.632, 7.88, 23.687], [3.542, 9.527, 19.669], [10.174, 2.63, 23.322], [9.037, 9.651, 19.564], [7.448, 2.396, 18.059], [8.845, 2.624, 16.105], [6.399, 9.628, 21.925], [8.922, 6.131, 21.737], [0.177, 8.185, 15.807], [2.452, 7.811, 20.12], [10.145, 9.67, 17.83], [2.076, 6.139, 18.136], [8.936, 9.56, 16.058], [7.279, 7.887, 12.116], [4.324, 4.82, 11.847], [4.488, 6.882, 14.898], [10.458, 0.765, 15.915], [9.512, 6.011, 15.042], [6.238, 0.688, 17.32], [1.592, 3.498, 14.208], [5.932, 5.625, 12.74], [7.302, 6.251, 18.217], [7.719, 0.861, 15.742], [5.943, 1.225, 13.771], [1.46, 10.068, 14.735], [6.276, 7.763, 14.54], [10.007, 2.8, 17.759], [2.697, 8.253, 16.32]]}, "structure_after_r2SCAN": {"cell_angstrom": [10.5, 10.5, 29.0], "elements": "Si Si O O Si O O Si O Si Si Si O O O O Si Si O O O O Si O O O O O Si O Si O O O O O Si O Si O Si O O O O O O O O O Si O Si Si Si Si O Si O O O O O Si Si O O O O O O Si O O O O O O Hf O O O O O Hf O O Hf O Hf O O Hf O O O Hf Hf O Hf Hf O O Hf O O O O Hf Hf O Hf Hf Hf O O O O Hf O O O O O O O Hf O Hf Hf O O Hf O O O O Hf Hf Hf O Hf O O O O O O In O In O O Ho In In O O O In Ho In O O", "tags": "10011110111001011101001010100101101010011100011111101000111000010011101011221221211222222111112112122221121222212121111222111111212221212121112211111111111111111111", "positions_angstrom": [[7.88, 2.466, 11.594], [10.06, 7.42, 6.35], [2.42, 7.739, 7.488], [3.534, 8.12, 9.877], [3.124, 7.359, 15.579], [0.626, 3.392, 9.492], [6.833, 6.01, 10.153], [6.4, 3.985, 6.896], [5.714, 9.962, 10.616], [2.664, 1.707, 12.04], [2.819, 2.038, 15.819], [7.18, 6.887, 6.043], [9.618, 8.591, 7.401], [4.208, 1.298, 12.155], [2.889, 2.609, 8.412], [0.64, 9.583, 9.93], [10.179, 3.991, 10.593], [7.568, 4.674, 9.636], [6.654, 5.325, 5.953], [0.166, 7.392, 11.317], [2.307, 5.9, 5.692], [6.117, 7.909, 5.313], [7.029, 6.337, 11.742], [0.992, 3.598, 6.886], [4.32, 4.316, 9.952], [8.722, 7.001, 5.484], [8.256, 5.794, 12.585], [6.251, 1.048, 8.46], [8.091, 9.01, 7.766], [1.568, 1.355, 13.188], [3.432, 8.661, 8.338], [2.164, 1.102, 10.595], [8.855, 5.991, 16.92], [0.709, 1.144, 8.334], [7.075, 3.522, 10.672], [4.889, 4.062, 7.466], [0.94, 6.266, 12.181], [2.571, 5.163, 8.167], [4.986, 8.916, 5.938], [2.043, 9.018, 12.037], [1.617, 0.237, 9.331], [-0.395, 9.703, 12.544], [0.806, 8.001, 5.446], [0.138, 6.085, 7.11], [6.625, 2.439, 6.315], [7.341, 2.41, 13.117], [7.683, 1.073, 10.816], [0.633, 4.78, 11.615], [9.465, 2.865, 11.535], [9.143, 4.957, 9.865], [3.19, 8.045, 11.448], [2.778, 10.134, 8.331], [0.454, 9.005, 11.432], [1.266, 2.675, 8.221], [3.678, 4.028, 8.532], [6.469, 0.862, 6.835], [2.587, 6.513, 11.744], [5.952, 9.131, 11.981], [1.611, 0.977, 15.936], [7.447, 4.266, 8.095], [7.717, 10.283, 6.779], [4.834, 8.659, 7.544], [3.55, 8.438, 5.251], [6.852, 0.218, 9.743], [1.484, 5.181, 6.941], [7.299, 7.582, 7.529], [2.617, 3.366, 12.259], [7.872, 9.556, 9.25], [6.363, 9.91, 13.308], [5.354, 0.035, 5.91], [4.527, 8.344, 12.324], [2.321, 7.546, 5.873], [3.633, 4.545, 18.693], [3.452, 6.596, 17.022], [2.331, 4.486, 22.953], [4.776, 7.981, 23.001], [6.509, 0.894, 19.343], [5.096, 6.229, 21.189], [6.213, 0.981, 21.469], [1.127, 4.551, 19.341], [2.375, 6.226, 20.993], [6.424, 4.227, 15.558], [9.56, 3.95, 14.693], [7.63, 9.728, 20.992], [6.213, 4.48, 21.475], [7.584, 7.981, 22.95], [2.33, 0.982, 22.944], [0.964, 7.978, 21.471], [4.771, 0.976, 22.994], [5.293, 4.429, 17.484], [3.525, 2.38, 17.308], [0.682, 6.061, 13.731], [7.743, 2.613, 18.901], [8.895, 4.501, 19.116], [7.578, 0.983, 22.945], [3.966, 10.008, 17.876], [-0.178, 8.024, 17.236], [8.878, 6.228, 22.578], [4.506, 8.335, 15.656], [0.964, 4.48, 21.475], [3.629, 9.727, 22.572], [5.095, 2.731, 21.187], [-0.15, 9.729, 21.191], [-0.321, 4.534, 17.646], [2.414, 3.449, 15.17], [4.775, 4.476, 23.004], [9.059, 1.048, 18.917], [7.623, 2.734, 20.993], [3.627, 6.227, 22.58], [0.961, 0.981, 21.473], [2.374, 2.737, 20.994], [2.391, 6.271, 18.81], [6.216, 7.978, 21.474], [5.023, 8.108, 17.737], [-0.155, 6.228, 21.184], [8.942, 7.894, 18.783], [7.3, 7.621, 14.797], [6.452, 8.025, 19.332], [2.297, 2.894, 18.867], [7.582, 4.486, 22.95], [2.377, 9.726, 20.988], [-0.156, 2.729, 21.183], [0.835, 9.738, 17.565], [6.466, 9.542, 17.221], [1.626, 1.012, 19.345], [4.13, 1.261, 15.206], [-0.23, 0.991, 17.113], [0.796, 2.829, 17.54], [8.877, 9.728, 22.58], [7.711, 6.261, 18.764], [-0.474, 7.977, 23.0], [-0.48, 0.981, 23.002], [3.626, 2.729, 22.579], [3.646, 7.882, 19.183], [-0.475, 4.477, 23.001], [6.393, 4.492, 19.238], [2.334, 7.98, 22.943], [2.341, 9.62, 18.918], [8.875, 2.73, 22.577], [7.801, 9.746, 18.841], [6.208, 2.645, 17.554], [7.842, 2.92, 15.25], [5.1, 9.728, 21.181], [7.624, 6.231, 20.992], [-0.741, 8.298, 15.28], [1.144, 7.923, 19.305], [8.934, 9.798, 17.161], [0.868, 6.192, 17.384], [7.89, 9.619, 15.282], [7.005, 7.958, 11.778], [3.972, 4.81, 11.832], [3.552, 6.325, 14.381], [9.59, 0.748, 15.212], [9.09, 6.293, 14.575], [5.302, 0.84, 17.023], [0.911, 3.497, 13.776], [5.636, 5.787, 12.495], [6.096, 6.3, 17.455], [6.863, 1.081, 15.401], [5.535, 1.258, 13.683], [0.757, 9.995, 14.39], [5.486, 7.018, 14.239], [8.813, 2.847, 17.05], [1.806, 8.242, 15.54]]}, "notes_on_the_results": {"known_limit": "Where our DFT code holds a lanthanide's 4f shell in the core, it uses pslibrary's PAW files with an added f projector. That projector was set by agreement with VASP, so a repeat in VASP isn't wholly independent. "}, "run_times": ["melt and quench of 2 cells with the learned potential PET-MAD, 64 runs (164 atoms): 1,989 to 6,169 s each on 4 vCPUs (AMD EPYC, Intel Xeon).", "r²SCAN relaxation in our DFT code, 128 runs (164 atoms): 141 to 1,187 s each on 16 vCPUs (AMD EPYC, Intel Xeon).", "HSE06 single point in our DFT code, 4 runs (164 atoms): 423 to 1,317 s each on 16 vCPUs (AMD EPYC, Intel Xeon)."]}